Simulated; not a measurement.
{"formula": "CaMgMnO4F", "space_group": "C2/c", "property": "relaxed structure and formation energy", "method": {"name": "r²SCAN+U (U = 1.7 eV on Mn)", "program": "dft", "known_error": "On oxides and halides with a U in our tests, it missed measured formation enthalpies by 0.03 eV per atom and volumes by 1% on average. Its competing phases and elements may have used any of our builds. Put on one zero, their energies agreed within 0.13 meV per atom in nine of ten, but about one magnetic run in fifty ended in another state."}, "notes": ["A learned potential took the relaxation's first steps, and DFT finished it. No distortion of lower symmetry was looked for, except any that an order of spins or orbitals brings, so the crystal may be unstable against one.", "The hull is built from a list of measured and predicted phases of these elements, in the same method. Most of those were relaxed by a learned potential and then loosely by DFT, which in a few left the potential's cell as it was.", "The energies of the metals with a U, and of O₂, F₂ and Cl₂, each have a shift that is fitted to measured formation enthalpies.", "In our tests on fluorides of Cr and Co, the method favoured the metal's higher valence by about 0.2 eV per metal atom, which bears on the energy above the hull.", "A label such as O1 counts that element's sites, in the structure's order.", "Our list of phases has no other structure of this formula, so none was compared.", "In our tests on oxides, the gap in r²SCAN with a U missed measured ones by 0.5 eV on average, and was about as often too wide as too narrow.", "r²SCAN+U can choose the wrong magnetic order, or give one to a crystal that really has none."], "caution": "Some of these results are doubtful; see the notes after them.", "structure": {"cell": {"a": 6.714, "b": 8.922, "c": 7.041, "beta": 113.38}, "sites": [["Ca", "4e", 0, 0.3329, 0.25], ["Mg", "4a", 0, 0, 0], ["Mn", "4e", 0, 0.6792, 0.25], ["O", "8f", 0.1142, 0.2156, 0.6189], ["O", "8f", 0.1774, 0.439, 0.9209], ["F", "4e", 0, 0.0807, 0.25]], "relaxed_in": "r²SCAN+U (U = 1.7 eV on Mn)", "before_relaxation": {"source": "a calculated one from the Open Quantum Materials Database", "space_group": "C2/c", "cell": {"a": 6.655, "b": 8.901, "c": 6.968, "beta": 113.4}, "sites": [["Ca", "4e", 0, 0.334, 0.25], ["Mg", "4a", 0, 0, 0], ["Mn", "4e", 0, 0.6799, 0.25], ["O", "8f", 0.1177, 0.2138, 0.6174], ["O", "8f", 0.1782, 0.4399, 0.9285], ["F", "4e", 0, 0.0818, 0.25]]}}, "values": {"formation_energy_eV_per_atom": -2.648, "energy_above_hull_meV_per_atom": 91, "band_gap_eV": 2.07, "gap_is_direct": false, "least_direct_gap_eV": 2.16, "density_g_per_cm3": 3.47, "volume_Å3_per_atom": 12.1, "magnetic_order": "antiferromagnetic", "kind_of_order_is_decided_in_this_method": true, "net_moment_μB_per_formula_unit": 0.0, "dimensions_of_bonding": 3, "is_polar": false, "nearest_neighbours_Å": {"Mn–O": 1.69, "Mg–F": 1.9, "Ca–F": 2.25}, "neighbours": {"Ca": "1 F at 2.25 Å, 8 O (4 at 2.42, 2 at 2.62 and 2 at 3.14 Å) and 1 Mn at 3.09 Å [2 more O at 3.75 Å]", "Mg": "2 F at 1.90 Å and 4 O (2 at 2.08 and 2 at 2.12 Å) [MgF₂O₄ octahedron, angles 84 to 96°]", "Mn": "4 O (2 at 1.69 and 2 at 1.70 Å) [MnO₄ tetrahedron, angles 103 to 113°]", "O1": "1 Mn at 1.70 Å, 1 Mg at 2.12 Å and 2 Ca at 2.42 and 2.62 Å", "O2": "1 Mn at 1.69 Å, 1 Mg at 2.08 Å and 2 Ca at 2.42 and 3.14 Å", "F": "2 Mg at 1.90 Å (136° apart) and 1 Ca at 2.25 Å"}, "shortest_distances_of_other_pairs_Å": {"Mg–Mn": 3.36, "Ca–Mg": 3.45, "Mg–Mg": 3.52, "Mn–Mn": 3.98}, "lowest_mixture_of_other_formulas": [{"formula": "Ca2Mn3O8", "space_group": "C2/m", "share_of_atoms": 0.406, "formation_energy_eV_per_atom": -2.432, "structure_is_from": "the Materials Project"}, {"formula": "Mg6MnO8", "space_group": "Fm-3m", "share_of_atoms": 0.234, "formation_energy_eV_per_atom": -2.85, "structure_is_from": "the Materials Project"}, {"formula": "CaF2", "space_group": "Fm-3m", "share_of_atoms": 0.188, "formation_energy_eV_per_atom": -4.259, "structure_is_from": "the Materials Project"}, {"formula": "Mg2MnO4", "space_group": "P4_122", "share_of_atoms": 0.109, "formation_energy_eV_per_atom": -2.598, "structure_is_by_analogy": true}, {"formula": "O2", "share_of_atoms": 0.062}], "energy_above_that_mixture_meV_per_atom": 91}, "notes_on_the_results": {"notes": ["Through its 8 O and 1 F, Ca shares edges with 4 Ca, 4 Mg and 3 Mn, and corners with 2 Mg and 2 Mn. Through its 4 O and 2 F, Mg shares edges with 4 Ca, and corners with 2 Ca, 2 Mg (Mg–F–Mg 136°) and 4 Mn. Through its 4 O, Mn shares edges with 3 Ca, and corners with 2 Ca and 4 Mg.", "The formation energy is relative to fcc Ca, hcp Mg, Mn's fitted energy, O₂'s fitted energy and F₂'s fitted energy.", "Occupations of the d shells' natural orbitals, out of 1 for each spin, with U = 1.7 eV on Mn: Mn, majority 0.99 × 2, 0.49, 0.48, 0.47 and minority 0.39, 0.38, 0.37, 0.26, 0.25.", "The electrons with a U may settle in several states, and this is the lowest that a search found in this cell.", "The band gap is indirect, from the zone-boundary point k = (0, 1, 0.5) to the zone-boundary point k = (0, 1, 0). The least direct gap lies at a point near k = (0.06, 1, −0.33). Here k is in the reciprocal axes of the conventional cell."]}, "run_times": {"relaxation_and_ground_state": ["The learned potential PET-OMat, first guess at the structure, which DFT may not use (16 atoms): 8 s on 4 vCPUs (Intel Xeon).", "r²SCAN+U single point, 10 runs (16 atoms): from 4 s (36 k-points, light settings) to 19 s (48 k-points, spin-polarised) on 4 vCPUs (AMD EPYC), summing to 2.0 min.", "r²SCAN+U single point, 10 runs (spin-polarised): from 10 s (32 atoms, 24 k-points, light settings) to 28 s (16 atoms, 245 k-points) on 16 vCPUs (AMD EPYC), summing to 2.4 min.", "r²SCAN+U search for the lowest filling of the orbitals, 2 runs (16 atoms, 18 k-points, spin-polarised, light settings): 16 to 27 s each on 4 vCPUs (AMD EPYC).", "r²SCAN+U relaxation (16 atoms, 48 k-points, spin-polarised, 5 steps): 13 s on 16 vCPUs (AMD EPYC).", "r²SCAN+U single point with band energies, 3 runs (16 atoms, 245 k-points, spin-polarised): from 29 s (bands at 17 k-points) to 40 s (bands at 109 k-points) on 16 vCPUs (AMD EPYC), summing to 1.7 min.", "Together these used 80 vCPU-minutes."]}}